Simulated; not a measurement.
{"formula": "Ba2CoSi2O7", "space_group": "P-42_1m", "property": "surface energy and band edges", "of": {"face": "(1 0 1)", "termination": "O (out of SiO3), with Ba at 0.31 Å, SiO2 (out of SiO3) at 1.28 Å and Co at 1.78 Å beneath it as cut"}, "method": {"name": "r²SCAN+U (U = 2.3 eV on Co) on a slab", "program": "dft", "known_error": "Magnets with a gap are untested, and on ten faces of other crystals ionisation energies were on average 0.8 eV too low in r²SCAN and 0.4 eV off in HSE06, and up to 1.7 and 1.1 too low. No slab in those tests had a U."}, "notes": ["The slab was started in the crystal's magnetic order, and no other was tried at the face.", "The band edges are the crystal's own, and leave out the face's states in the gap.", "The moments are sizes, for each element's outermost atoms, however deep those lie. Each is within a sphere whose radius is about 0.4 of its atom's shortest bond, so a change in that bond at the face changes the value by that alone.", "The cut isn't flat, but goes round some atoms.", "The cut breaks 17.2 Ba–O (2.66 to 2.92 Å) and 2.5 Co–O (1.99 Å) bonds per nm², for the two new faces together.", "The slab is bare and stoichiometric. A learned potential (PET-OMat) chose its cut and starting positions, from which r²SCAN+U relaxed it, with its middle held. A reconstruction may have been missed.", "The remaining notes are on the crystal's structure and ground state.", "In our tests on oxides, the gap in r²SCAN with a U missed measured ones by 0.5 eV on average, and was about as often too wide as too narrow.", "r²SCAN+U can choose the wrong magnetic order, or give one to a crystal that really has none."], "caution": "Some of these results are doubtful; see the notes after them.", "structure": {"cell": {"a": 8.239, "c": 5.415}, "sites": [["Ba", "4e", 0.1653, 0.6653, 0.4907], ["Co", "2a", 0, 0, 0], ["Si", "4e", 0.3636, 0.8636, 0.0419], ["O", "2c", 0, 0.5, 0.8632], ["O", "4e", 0.3602, 0.8602, 0.7459], ["O", "8f", 0.078, 0.1962, 0.8222]], "relaxed_in": "r²SCAN+U (U = 2.3 eV on Co)", "starting_structure": "a measured one from the Crystallography Open Database", "slab": {"atoms": 120, "thickness_A": 22.6, "surface_cell": {"a": 8.24, "b": 9.86, "gamma": 90.0}}}, "values": {"surface_energy_J_per_m2": 0.89, "ionisation_energy_eV": 4.68, "electron_affinity_eV": 0.83, "gap_at_face_eV": 3.04, "filled_surface_states_above_valence_top_eV": 0.1, "empty_surface_states_below_conduction_bottom_eV": 0.7, "tensile_surface_stress_averaged_over_directions_N_per_m": 0.2, "outer_atoms_move_out_from_slab_middle_A": {"O": -0.16}, "moment_within_spheres_of_topmost_atoms_μB": {"Co": 2.42}, "their_moment_within_spheres_in_the_crystal_μB": {"Co": 2.54}}, "ground_state": {"method": "r²SCAN+U", "program": "dft", "energy_above_hull_meV_per_atom": 0, "magnetic_order": "antiferromagnetic"}, "notes_on_the_results": {"notes": ["A calculation of the band edges in HSE06 failed.", "In the slab's middle, the orbitals that have a U started from the crystal's own filling. Near its faces they went on from a thinner slab's, which had started from that too. The free atoms were slightly shaken. Some or all of the outer Co ions ended in another filling than the crystal's. The outer ions' other fillings weren't searched, and one may lie lower."]}, "run_times": {"this_property": ["The learned potential PET-OMat, first guess at the structure, which DFT may not use (24 atoms): 7 s on 4 vCPUs (Intel Xeon).", "The learned potential PET-OMat, screening and relaxations of candidate slabs, 4 runs: from 2.4 min (at most 96 atoms, 1 face) to 8.3 min (at most 96 atoms, 11 faces) on 16 vCPUs, summing to 18 min.", "r²SCAN+U relaxation in a fixed cell, 11 runs (spin-polarised): from 37 s (24 atoms, 36 k-points, 6 steps) to 8.4 min (48 atoms, 6 k-points, cell with vacuum, 17 steps) on 16 vCPUs (AMD EPYC), summing to 36 min.", "r²SCAN+U single point, 12 runs (spin-polarised): from 24 s (24 atoms, 54 k-points) to 4.3 min (120 atoms, 9 k-points, cell with vacuum) on 16 vCPUs (AMD EPYC), summing to 16 min.", "r²SCAN+U single point, 2 runs (24 atoms, spin-polarised): 37 s (36 k-points) and 38 s (45 k-points) on 4 vCPUs (AMD EPYC).", "r²SCAN+U single point with band energies, 3 runs (spin-polarised, cell with vacuum): from 3.8 min (72 atoms, 9 k-points, bands at 20 k-points) to 8.9 min (120 atoms, 9 k-points, bands at 17 k-points) on 16 vCPUs (AMD EPYC), summing to 17 min.", "r²SCAN+U single point with band energies, 2 runs (24 atoms, bands at 1 k-point, spin-polarised): 27 s (16 k-points) and 43 s (36 k-points) on 4 vCPUs (AMD EPYC).", "HSE06 single point with band energies (24 atoms, 16 k-points, bands at 1 k-point, spin-polarised): 87 s on 16 vCPUs (AMD EPYC).", "HSE06 single point, unfinished (72 atoms, 4 k-points, spin-polarised, cell with vacuum): 5.0 h on 32 vCPUs (AMD EPYC).", "HSE06 single point, 2 runs (48 atoms, spin-polarised, cell with vacuum): 43 min (4 k-points) and 2.3 h (6 k-points) on 16 vCPUs (AMD EPYC).", "Together these used 231 vCPU-hours.", "These runs were for 4 cuts of its faces together."]}}